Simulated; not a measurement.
{"formula": "NbPd4", "space_group": "I4/m", "property": "relaxed structure and formation energy", "method": {"name": "r²SCAN", "program": "dft", "known_error": "On alloys and other crystals with few anions or none in our tests, it missed measured formation enthalpies by 0.05 eV per atom and volumes by 1.5% on average. Its competing phases and elements may have used any of our builds. Put on one zero, their energies agreed within 0.13 meV per atom in nine of ten, but about one magnetic run in fifty ended in another state."}, "notes": ["A learned potential took the relaxation's first steps, and DFT finished it. No distortion of lower symmetry was looked for, except any that an order of spins or orbitals brings, so the crystal may be unstable against one.", "The hull is built from a list of measured and predicted phases of these elements, in the same method. Most of those were relaxed by a learned potential and then loosely by DFT, which in a few left the potential's cell as it was.", "In our tests the cohesive energies of 22 transition metals missed by 0.4 eV per atom on average, and a compound carries its elements' errors in proportion.", "The states at the Fermi level are averaged over about 0.1 eV.", "The formation energy is relative to bcc Nb and fcc Pd (ferromagnetic in r²SCAN, unlike the real metal; the moments lower that metal by about 10 meV per Pd atom)."], "structure": {"cell": {"a": 6.294, "c": 3.849}, "sites": [["Nb", "2a", 0, 0, 0], ["Pd", "8h", 0.2035, 0.3999, 0]], "relaxed_in": "r²SCAN", "before_relaxation": {"source": "a calculated one from the Alexandria database", "space_group": "I4/m", "cell": {"a": 6.346, "c": 3.895}, "sites": [["Nb", "2a", 0, 0, 0], ["Pd", "8h", 0.2032, 0.3998, 0]]}}, "values": {"formation_energy_eV_per_atom": -0.366, "energy_above_hull_meV_per_atom": 25, "cohesive_energy_eV_per_atom": 4.93, "band_gap_eV": 0.0, "states_at_fermi_level_per_eV_per_atom": 0.69, "unenhanced_sommerfeld_coefficient_mJ_per_K2_per_mol_of_atoms": 1.63, "density_g_per_cm3": 11.3, "volume_Å3_per_atom": 15.25, "magnetic_order": "none", "dimensions_of_bonding": 3, "is_polar": false, "nearest_neighbours_Å": {"Nb–Pd": 2.75}, "neighbours": {"Nb": "12 Pd (8 at 2.75 and 4 at 2.82 Å) [cuboctahedron]", "Pd": "3 Nb (2 at 2.75 and 1 at 2.82 Å) and 9 Pd (2 at 2.76, 6 at 2.79 and 1 at 2.85 Å) [cuboctahedron]"}, "shortest_distances_of_other_pairs_Å": {"Nb–Nb": 3.85}, "lowest_mixture_of_other_formulas": [{"formula": "NbPd5", "space_group": "Cmmm", "share_of_atoms": 0.6, "formation_energy_eV_per_atom": -0.357, "structure_is_from": "Alexandria"}, {"formula": "NbPd3", "space_group": "Pmmn", "share_of_atoms": 0.4, "formation_energy_eV_per_atom": -0.442, "structure_is_from": "the Materials Project"}], "energy_above_that_mixture_meV_per_atom": 25}, "notes_on_the_results": {"notes": ["Learned potentials relaxed some other structures of this formula and put them higher, and DFT didn't calculate them. The nearest is in space group R-3m, and is estimated to lie about 260 meV per atom higher.", "The relaxed crystal is itself among the listed phases, one from Alexandria.", "No lower state came from starting with parallel or opposed spins."]}, "run_times": {"relaxation_and_ground_state": ["The learned potential PET-MAD, first guess at the structure, which DFT may not use (5 atoms): 14 s on 4 vCPUs (AMD EPYC).", "r²SCAN single point, 7 runs: from 6 s (5 atoms, 384 k-points, light settings) to 15 s (10 atoms, 192 k-points, spin-polarised, light settings) on 4 vCPUs (AMD EPYC), summing to 67 s.", "r²SCAN single point, 2 runs (10 atoms, 192 k-points, spin-polarised, light settings): 9 to 13 s each on 16 vCPUs (AMD EPYC).", "r²SCAN relaxation (5 atoms, 500 k-points, 5 steps): 9 s on 4 vCPUs (AMD EPYC).", "r²SCAN single point with band energies (5 atoms, 640 k-points, bands at 411 k-points): 20 s on 4 vCPUs (AMD EPYC).", "Together these used 13 vCPU-minutes."]}}